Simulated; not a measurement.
{"formula": "KNiF3", "space_group": "Pm-3m", "property": "the elastic constants, and the bulk, shear and Young's moduli, in a hybrid", "method": {"name": "small strains in a hybrid, starting from the crystal as relaxed in PBE0", "program": "dft", "run_in": "PBE0", "as_run": ["The DFT code strained the relaxed crystal in PBE0. Its stresses aren't corrected for its coarse k-mesh, since we make no such correction for a magnetic insulator."], "in_general": "The crystal is strained slightly along each independent direction, in the hybrid that relaxed it and its own magnetic order. Each cell's atoms are relaxed on a coarse k-mesh, and r²SCAN's change of stress on a fine one corrects for that, except in a magnetic or correlated insulator, or where a strain nearly closes r²SCAN's gap. The moduli are Hill's means at 0 K. The DFT code relaxes the crystal and each strained cell's atoms, and gives the stresses. Our own scripts combine them and fit the constants."}, "notes": ["The DFT code strained the relaxed crystal in PBE0. Its stresses aren't corrected for its coarse k-mesh, since we make no such correction for a magnetic insulator."], "structure": {"cell": {"a": 4.028}, "sites": [["K", "1a", 0, 0, 0], ["Ni", "1b", 0.5, 0.5, 0.5], ["F", "3c", 0, 0.5, 0.5]], "relaxed_in": "PBE0", "starting_structure": "a measured one from the Crystallography Open Database"}, "values": {"bulk_modulus_in_GPa": 82, "shear_modulus_in_GPa": 44, "Young's_modulus_in_GPa": 111}, "notes_on_the_results": {"notes": ["Elastic constants in GPa (atoms relaxed under strains of about 1%): C₁₁ = 154, C₁₂ = 46.3, C₄₄ = 38.1.", "A polycrystal, by Hill's mean: bulk modulus 82.1 GPa, shear modulus 43.8 GPa, Young's modulus 111 GPa, Poisson's ratio 0.27."]}, "run_times": {"this_calculation": ["PBE0 relaxation in a fixed cell for the elastic constants, 3 runs (10 atoms, 3×3×3 k-mesh, spin-polarised, 1 step): 6 to 12 s each on 16 vCPUs, summing to 26 s."]}}